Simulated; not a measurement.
{"formula": "Ba2Mg12Ge7", "space_group": "P-3", "property": "orbital make-up of the electronic states", "method": {"name": "r²SCAN, with Löwdin's projections of the states", "program": "our DFT code", "known_error": "In our tests on 61 crystals, our DFT code and VASP agreed within 0.05 eV on a centre and 1 point on a share nine times in ten, but another choice of orbitals often changes a share by 10 to 60% of itself, and typically moves a centre by 0.1 eV, or by 0.3 for an early metal's d and 0.7 for a metal's p."}, "notes": ["Our DFT code projects the states on free atoms' orbitals, made orthogonal by Löwdin's method, and our own script averages over energy, so counts and shares are approximate.", "A shell's centre is the mean energy of the middle 80% of its filled states, over all its element's atoms, and its marks are the means around their 10% and 90% points. Its count includes its share of the bonds, so a formally empty shell has one too.", "Energies are from the valence-band top, and states are counted down to −17 eV. A shell may have gaps between its marks, so its centre is a mean and needn't be a level. Weight in a distant band can pull a mark far out, and the centre too.", "The shares of the highest filled and the lowest empty state are means over any states that are degenerate with them. Those within 0.3 eV can differ, since a flatter band nearby can outweigh that state.", "The empty d shell of Ba is projected on for the shares, and not for the counts.", "The d shell of Ba is wide enough to take in part of the neighbours' states, so its weight in the filled states can be too high.", "These states are calculated without spin–orbit coupling, which would split Ba 5p."], "caution": "Some of these results are doubtful; see the notes after them.", "values": {"filled_shells": {"Ba 5p": {"electrons_per_atom": 6.0, "centre_eV": -14.07, "lower_mark_eV": -14.1, "upper_mark_eV": -13.6}, "Ge 4s": {"electrons_per_atom": 1.7, "centre_eV": -8.52, "lower_mark_eV": -9.4, "upper_mark_eV": -5.1}, "Ge 4p": {"electrons_per_atom": 4.5, "centre_eV": -2.32, "lower_mark_eV": -4.4, "upper_mark_eV": -0.8}}, "shares_within_0.3_eV_of_the_valence_band_top_percent": {"Ge 4p": 80, "Ba 5d": 4, "the rest": 15}, "shares_within_0.3_eV_of_the_conduction_band_bottom_percent": {"Ba 5d": 19, "Ge 4p": 10, "Ge 4s": 4, "the rest": 68}, "shares_of_the_highest_filled_state_percent": {"Ge 4p": 95, "the rest": 5}, "shares_of_the_lowest_empty_state_percent": {"Ba 5d": 17, "Ge 4p": 5, "Ge 4s": 4, "the rest": 74}}, "structure": {"cell": {"a": 11.098, "c": 4.438}, "sites": [["Ba", "2d", "1/3", "2/3", 0.2423], ["Mg", "6g", 0.0503, 0.4285, 0.7479], ["Mg", "6g", 0.1099, 0.2535, 0.2403], ["Ge", "1a", 0, 0, 0], ["Ge", "6g", 0.1133, 0.7038, 0.7445]], "relaxed_in": "r²SCAN", "starting_structure": "a calculated one from the Alexandria database"}, "ground_state": {"method": "r²SCAN", "program": "our DFT code", "energy_above_hull_meV_per_atom": 15, "magnetic_order": "none"}, "notes_on_the_results": {"notes": ["The highest energy at which Ba 5p holds most of the states is −13.80 eV, and the next band begins 3.65 eV above that.", "The rest of the states lies in shells that aren't named, such as most elements' outer s, or in no orbital, as between the atoms. At the conduction-band bottom it is so large that the named shells are a poor description. Most metals' empty p shells aren't projected on, so their neighbours' counts and shares take in part of that weight.", "The remaining notes are on the crystal's structure and ground state.", "In r²SCAN, a gap as narrow as this crystal's is often half the real one, or less."]}, "run_times": {"this_property": ["Our DFT code, r²SCAN single point with density of states, 2 runs (21 atoms, 63 k-points, 468-point k-mesh for the density of states): 54 to 58 s each on 16 vCPUs (AMD EPYC).", "Of these, the runs added for the analysis of the shells (methods run: r²SCAN) used 14 vCPU-minutes.", "Of these, the runs added for the analysis of the band edges (methods run: r²SCAN) used 15 vCPU-minutes.", "A calculation may also rest on runs that weren't added for it."]}}